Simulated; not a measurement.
{"formula": "Ba6Bi2SbN", "space_group": "P2_1/c", "property": "spin–orbit splittings at the band edges", "method": {"name": "r²SCAN with spin–orbit coupling", "program": "dft", "known_error": "In our tests on 11 semiconductors with no atom heavier than tellurium, r²SCAN's split-off energies were typically 5% under the measured ones (in Carrier and Wei, arXiv:cond-mat/0403409), while its gaps are usually too narrow, and its spin splittings have had only one test against measurement (Sakano et al., arXiv:1205.3005)."}, "notes": ["The bands, and so the gap, were made self-consistent with spin–orbit coupling, with no atom moved.", "The crystal has an inversion, which with time reversal keeps every level twofold, so no band's spins are split.", "Coordinates of k are in the reciprocal axes of the conventional cell.", "The remaining notes are on the crystal's structure and ground state.", "Without spin–orbit coupling, a narrow gap in r²SCAN+rVV10 of a compound of Sb, Te, Hg or Tl can be too wide as well as too narrow."], "structure": {"cell": {"a": 8.05, "b": 8.669, "c": 14.184, "beta": 124.24}, "sites": [["Ba", "4e", 0.1735, 0.0397, 0.275], ["Ba", "4e", 0.2651, 0.6713, 0.0498], ["Ba", "4e", 0.3906, 0.2153, 0.0563], ["Bi", "4e", 0.2744, 0.0718, 0.7501], ["Sb", "2a", 0, 0, 0], ["N", "2d", 0.5, 0, 0.5]], "relaxed_in": "r²SCAN+rVV10", "starting_structure": "a calculated one from the Alexandria database"}, "values": {"r²SCAN_gap_without_the_coupling_eV": 0.84, "r²SCAN_gap_with_the_coupling_eV": 0.76, "valence_top_at": "zone-boundary point k = (0.5, 0.5, −0.5)", "conduction_bottom_at": "Γ", "valence_spin_splitting_meV": 0, "valence_spin_splitting_coefficient_α_eV_Å": 0, "conduction_spin_splitting_meV": 0, "conduction_spin_splitting_coefficient_α_eV_Å": 0}, "ground_state": {"method": "r²SCAN+rVV10", "program": "dft", "energy_above_hull_meV_per_atom": 126, "magnetic_order": "none"}, "notes_on_the_results": {"notes": ["Without the coupling, neither edge is a threefold level that lies clear of the other bands, so no split-off energy is given."]}, "run_times": {"this_property": ["r²SCAN single point (20 atoms, 12 k-points): 16 s on 4 vCPUs (AMD EPYC).", "r²SCAN single point (20 atoms, 60 k-points): 19 s on 16 vCPUs (Intel Xeon).", "r²SCAN single point with band energies, 3 runs (20 atoms, 36 k-points): from 16 s (bands at 15 k-points) to 34 s (bands at 85 k-points) on 16 vCPUs (AMD EPYC), summing to 75 s.", "r²SCAN+SOC single point with band energies (20 atoms, 24 k-points, with a search for the band edges over many further k-points): 51 s on 16 vCPUs (AMD EPYC).", "Together these used 40 vCPU-minutes."]}}